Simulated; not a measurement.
{"formula": "HfCr2", "space_group": "Fd-3m", "property": "surface energy and work function", "of": {"face": "(1 1 0)", "termination": "half a plane of Cr, with HfCr at 1.26 Å beneath it as cut"}, "method": {"name": "r²SCAN on a slab", "program": "dft", "known_error": "In our r²SCAN tests on four faces of Fe and Ni, work functions were 0.25 to 1.0 eV too low, and Fe's mean surface energy matched measurement; other magnets' are untested."}, "notes": ["The slab was started in the crystal's magnetic order, and no other was tried at the face.", "The surface stress is rough: in our test on one face of a metal, it went from 0.8 to 1.9 N/m with the mesh and the thickness.", "The moments are sizes, for each element's outermost atoms, however deep those lie. Each is within a sphere whose radius is about 0.4 of its atom's shortest bond, so a change in that bond at the face changes the value by that alone.", "The cut leaves half of one plane on each side, and a face that ends in a whole plane can have very different values.", "The cut breaks 37.5 Hf–Cr (2.94 to 3.05 Å), 16.1 Cr–Cr (2.52 to 2.60 Å) and 5.4 Hf–Hf (3.13 Å) bonds per nm², for the two new faces together.", "The slab is bare and stoichiometric. A learned potential (PET-OMat) chose its cut and starting positions, from which r²SCAN relaxed it. A reconstruction may have been missed, and no other thickness was tried.", "The values leave out spin–orbit coupling.", "The remaining notes are on the crystal's structure and ground state.", "r²SCAN puts the magnetic metals Cr, Fe and Co too low in energy beside many of their compounds, so one that has been made can seem unstable, most of all where that element is among its competing phases.", "r²SCAN can give a metal moments that are too large, or that the real one lacks, and can choose the wrong order."], "caution": "The crystal's structure or ground state is in some doubt; see the notes after the results.", "structure": {"origin_choice": 2, "cell": {"a": 7.223}, "sites": [["Hf", "8a", 0.125, 0.125, 0.125], ["Cr", "16d", 0.5, 0.5, 0.5]], "relaxed_in": "r²SCAN", "starting_structure": "a calculated one from the Materials Project", "slab": {"atoms": 72, "thickness_A": 15.1, "surface_cell": {"a": 7.42, "b": 10.07, "gamma": 90.0}}}, "values": {"surface_energy_J_per_m2": 2.24, "work_function_eV": 3.89, "tensile_surface_stress_averaged_over_directions_N_per_m": -0.1, "outer_atoms_move_out_from_slab_middle_A": {"Cr": 0.09}, "moment_within_spheres_of_topmost_atoms_μB": {"Cr": 3.53}, "their_moment_within_spheres_in_the_crystal_μB": {"Cr": 2.1}}, "ground_state": {"method": "r²SCAN", "program": "dft", "energy_above_hull_meV_per_atom": 85, "magnetic_order": "antiferromagnetic"}, "notes_on_the_results": {"notes": ["Another cut of this face gives 2.2 J/m², as the mean of its two sides.", "Another cut of this face gives 2.24 J/m², as the mean of its two sides.", "The remaining notes are on the crystal's structure and ground state.", "In its magnetic order, a distortion strains the crystal by up to 2.7% and shifts atoms by up to 0.03 Å, which is averaged out in the structure that is given."]}, "run_times": {"this_property": ["The learned potential PET-OMat, first guess at the structure, which DFT may not use (12 atoms): 11 s on 4 vCPUs (Intel Xeon).", "The learned potential PET-OMat, screening and relaxations of candidate slabs, 4 runs (at most 96 atoms): from 47 s (1 face) to 5.1 min (7 faces) on 16 vCPUs (AMD EPYC), summing to 10 min.", "r²SCAN relaxation in a fixed cell, 6 runs (spin-polarised, cell with vacuum): from 4.6 min (24 atoms, 64 k-points, 8 steps) to 14 min (72 atoms, 24 k-points, 9 steps) on 16 vCPUs (AMD EPYC), summing to 55 min.", "r²SCAN relaxation in a fixed cell (72 atoms, 20 k-points, spin-polarised, cell with vacuum, 8 steps): 12 min on 32 vCPUs (AMD EPYC).", "r²SCAN single point, 12 runs (spin-polarised): from 40 s (12 atoms, 1,089 k-points) to 13 min (72 atoms, 42 k-points, cell with vacuum) on 16 vCPUs (AMD EPYC), summing to 64 min.", "r²SCAN single point, 2 runs (12 atoms, spin-polarised): 6 s (1,144 k-points) and 8 s (1,232 k-points) on one H100 GPU.", "Together these used 41 vCPU-hours and 15 s of an H100.", "These runs were for 7 cuts of its faces together."]}}